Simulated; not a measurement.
{"formula": "C9H19ClN2O2S2Si", "space_group": "Pc", "property": "band gap", "method": {"name": "HSE06, without phonons or spin–orbit coupling, but for the values that name the coupling", "program": "dft", "known_error": "In our tests on crystals of molecules or rare-gas atoms, HSE06's gap was 2 to 4.6 eV narrower than our G₀W₀'s and 3.8 narrower than one measured band gap, though 0.3 above one edge of absorption."}, "values": {"band_gap_eV": 4.83, "gap_type": "direct", "valence_top_at": "Γ", "conduction_bottom_at": "Γ", "least_direct_gap_eV": 4.83, "band_gap_with_spin_orbit_eV": 4.82}, "structure": {"cell": {"a": 7.861, "b": 9.21, "c": 12.449, "beta": 127.83}, "sites": [["N", "2a", 0.0071, 0.1456, 0.0055], ["N", "2a", 0.1886, 0.2661, 0.3068], ["H", "2a", 0.0119, 0.4355, 0.3101], ["H", "2a", 0.049, 0.0861, 0.3253], ["H", "2a", 0.0991, 0.1853, 0.8823], ["H", "2a", 0.2036, 0.0241, 0.6318], ["H", "2a", 0.1984, 0.3123, 0.0151], ["H", "2a", 0.2876, 0.1506, 0.4831], ["H", "2a", 0.3131, 0.1348, 0.0538], ["H", "2a", 0.3067, 0.0526, 0.3691], ["H", "2a", 0.3042, 0.4211, 0.5564], ["H", "2a", 0.5215, 0.4675, 0.1002], ["H", "2a", 0.5577, 0.3416, 0.6227], ["H", "2a", 0.5571, 0.1657, 0.3219], ["H", "2a", 0.586, 0.0608, 0.8654], ["H", "2a", 0.6032, 0.1894, 0.4802], ["H", "2a", 0.6847, 0.1177, 0.0306], ["H", "2a", 0.8629, 0.2769, 0.2198], ["H", "2a", 0.9575, 0.0795, 0.4762], ["H", "2a", 0.9582, 0.0087, 0.6096], ["H", "2a", 0.9463, 0.4014, 0.1491], ["Si", "2a", 0.5578, 0.4477, 0.8035], ["C", "2a", 0.0322, 0.0004, 0.559], ["C", "2a", 0.1652, 0.1977, 0.9887], ["C", "2a", 0.2098, 0.1309, 0.3756], ["C", "2a", 0.3497, 0.3206, 0.3142], ["C", "2a", 0.4788, 0.435, 0.6291], ["C", "2a", 0.5631, 0.2456, 0.39], ["C", "2a", 0.6395, 0.155, 0.9325], ["C", "2a", 0.824, 0.2162, 0.9424], ["C", "2a", 0.9894, 0.35, 0.2415], ["O", "2a", 0.3238, 0.4399, 0.2533], ["O", "2a", 0.8038, 0.3381, 0.8864], ["S", "2a", 0.4252, 0.2866, 0.8594], ["S", "2a", 0.7689, 0.3792, 0.4392], ["Cl", "2a", 0.6688, 0.0057, 0.6946]], "relaxed_in": "r²SCAN+rVV10", "starting_structure": "a measured one from the Crystallography Open Database"}, "ground_state": {"method": "r²SCAN+rVV10", "program": "dft", "energy_above_hull_meV_per_atom": 190, "band_gap_eV": 3.85, "magnetic_order": "none"}, "notes_on_the_results": {"notes": ["The gap with spin–orbit coupling is HSE06's, less the 0.01 eV that the coupling takes from the gap in r²SCAN on this structure."]}, "run_times": {"this_property": ["HSE06 single point with band energies (72 atoms, 8 k-points, bands at 7 k-points): 29 s on 32 vCPUs (AMD EPYC).", "r²SCAN single point, 2 runs (72 atoms): 12 s (16 k-points) and 52 s (54 k-points) on 16 vCPUs (Intel Xeon).", "r²SCAN single point with band energies, 2 runs (72 atoms, 16 k-points): 51 s (bands at 32 k-points) and 64 s (bands at 59 k-points) on 16 vCPUs (Intel Xeon).", "r²SCAN+SOC single point with band energies (72 atoms, 16 k-points, with a search for the band edges over many further k-points): 2.5 min on 16 vCPUs (AMD EPYC).", "Together these used 1.7 vCPU-hours.", "Of these, the runs added for a study of the band edges with spin–orbit coupling (methods run: r²SCAN, r²SCAN+SOC) used 88 vCPU-minutes.", "A calculation may also rest on runs that weren't added for it."]}}